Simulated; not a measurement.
{"conductor": "Ru (hcp)", "boundary": "(20-21)[1-210] symmetric tilt boundary", "disorientation_deg": 31, "guest": "P", "series": ["The resistance that guests add to the (20-21)[1-210] symmetric tilt boundary of Ru (hcp)", "The resistance that P adds to conductors' grain boundaries"], "method": "Landauer transmission at zero bias between two semi-infinite perfect crystals, from plane-wave PAW DFT in our DFT code, in r²SCAN, PBEsol and LAK (the meta-GGA of Lebeda, Aschebrock and Kümmel), all on one structure. The junction's potential comes from a slab of 86 atoms, with about 15 Å or more of each crystal, k-points that span 38 Å or more, a Gaussian smearing of 0.1 eV and no search for lower electronic states. Each crystal's potential comes from a bulk run of its own. The plane waves fade out smoothly around 450 eV in r²SCAN, 360 eV in PBEsol and 570 eV in LAK. The conductance per area, G, is averaged over the electrons' energies at 300 K, with the atoms at rest, and is summed over 985 inequivalent k-points in r²SCAN, which the program refined. With G₁ and G₂ the perfect crystals' ballistic conductances, the specific resistance is 1/G − (1/G₁ + 1/G₂)/2, a formula that takes the arriving electrons' directions to be randomised. 1 fΩ m² is 10⁻¹⁵ Ω m². Those sizes and methods are of the cell with 4.18 guests per nm². The clean boundary has the same cutoffs, in its own repeat.", "structure_found_by": "The clean boundary is flat, ordered and at 0 K. 1,447 trials on interatomic potentials, ranked by the learned potential PET-MAD, proposed its forms. r²SCAN relaxed the best in a periodic bicrystal, whose boundaries are about 13 Å apart, and this is the lowest that ended soundly, or the simplest that ties with it. It was then set between two perfect crystals at r²SCAN's lattice, which were held at the offset of that bicrystal's grains, and r²SCAN relaxed the 19 Å between them again, in a slab with about 7 Å or more of each. At 1.39 guests per nm², a learned potential proposed the guest's sites, r²SCAN relaxed 7 of them, and the lowest sound one was taken. Each denser cell starts from that site in a smaller repeat, with no new search, so it needn't be the lowest form at its coverage, and whether it would form wasn't calculated. Every cell was relaxed as a bicrystal with guests at one of its two boundaries, whose grains could part and slide, and then between perfect crystals as the clean one was. The guests are an ordered array, and not a random one. The dilute guest had no moment over 0.1 μB, so no cell has spin.", "tests": "On 15 ordered grain boundaries in 11 conductors, 25 Å of each crystal in the slab changed the resistance by at most 0.5%. Relaxing a region about 10 Å thicker around each of those boundaries changed its resistance by at most 2%. As a second code, SIESTA with TBtrans repeated 200 of our smaller ordered boundaries in PBEsol, on the same structures and by the same formula. Of those, 95 had a guest, and 183 were drawn at random. It gave no result on 2 more. Our DFT code's whole resistance differed from SIESTA's by a median 1.3%, and by at most 20%. In seven null tests, in which the guest was the host's own atom in a shaken supercell, the resistance came within 1.5% of the clean boundary's, and our margin for a real change is twice that. Without the refined run, what the guests add in the main method moved by a median 0.2% of the clean boundary's resistance, and by at most 3%, in 51 cells of 19 cases. A null test at copper's coherent twin was then 3.6% off, so without that run the margin is 7% at a boundary that reflects under a tenth.", "lab_check": "We found no usable measurement of what a known amount of an impurity adds to a boundary's resistance. On elemental metals' clean boundaries this method missed its lab check, as in earlier studies, since real polycrystals resisted up to several times as much.", "the_dilute_site": {"about": "In r²SCAN, PBEsol and RPBE, on r²SCAN's structures, scaled to each method's lattice, at a fixed length and at 0 K. A negative energy favours the boundary over the guest's lowest site in the bulk. In 20 tests, twice the area moved such an energy by about 0.04 eV on average (3 to 6% of the mean size), and by 0.2 eV at most. The lab check above isn't of these energies.", "sort": "in place of Ru", "distance_from_the_boundary's_plane_A": 1.48, "segregation_energy_eV": {"r²SCAN": -1.37, "PBEsol": -1.32, "RPBE": -1.29}}, "by_coverage": [{"guests_per_nm2": 1.39, "guests'_spacing_along_their_rows_and_between_those_A": [8.1, 8.9], "doubts": ["Some of these results are doubtful; see the notes after them."], "results": {"r²SCAN": {"specific_resistance_fOhm_m2": 0.536, "conductance_per_fOhm_m2": 0.8321, "perfect_crystal's_ballistic_conductance_per_fOhm_m2": 1.5, "percent_of_channels_reflected": 44.6, "program's_estimate_of_the_k_sum's_error_in_the_conductance_percent": 0.8}, "PBEsol": {"specific_resistance_fOhm_m2": 0.539, "conductance_per_fOhm_m2": 0.8281, "perfect_crystal's_ballistic_conductance_per_fOhm_m2": 1.49, "percent_of_channels_reflected": 44.6, "program's_estimate_of_the_k_sum's_error_in_the_conductance_percent": 0.8}, "LAK": {"specific_resistance_fOhm_m2": 0.54, "conductance_per_fOhm_m2": 0.8312, "perfect_crystal's_ballistic_conductance_per_fOhm_m2": 1.51, "percent_of_channels_reflected": 44.9, "program's_estimate_of_the_k_sum's_error_in_the_conductance_percent": 0.8}}, "clean_boundary's_specific_resistance_fOhm_m2": {"r²SCAN": 0.466, "PBEsol": 0.472, "LAK": 0.466}, "added_resistance_fOhm_m2": {"r²SCAN": 0.07, "PBEsol": 0.067, "LAK": 0.073}, "added_as_percent_of_the_clean": {"r²SCAN": 15, "PBEsol": 14, "LAK": 16}, "agreement": "All 3 methods with a value have it raise the resistance, by 14% to 16%.", "in_r²SCAN": {"guest's_neighbours_within_1.25_times_its_shortest_bonds_A": {"Ru": [2.29, 2.4, 2.4, 2.42, 2.42, 2.68, 2.69, 2.78, 2.78, 2.78]}, "widening_over_the_clean_boundary_A": -0.03, "grains'_slide_from_the_start_A": 0.05, "largest_change_in_a_distance_under_3.5_A_from_the_start_A": 0.07, "guest's_Bader_charge_e": -0.31}, "notes_on_the_results": {"doubts": ["In r²SCAN and PBEsol and LAK this cell or the clean one lacks the second, refined self-consistent run, so their difference is less sure.", "In the transmission's longer slab r²SCAN leaves a force of 0.16 eV/Å on a relaxed atom."]}}, {"guests_per_nm2": 4.18, "guests'_spacing_along_their_rows_and_between_those_A": [2.7, 8.8], "doubts": ["Some of these results are doubtful; see the notes after them."], "results": {"r²SCAN": {"specific_resistance_fOhm_m2": 0.696, "conductance_per_fOhm_m2": 0.7343, "perfect_crystal's_ballistic_conductance_per_fOhm_m2": 1.5, "percent_of_channels_reflected": 51.1, "program's_estimate_of_the_k_sum's_error_in_the_conductance_percent": 0.8}, "PBEsol": {"specific_resistance_fOhm_m2": 0.698, "conductance_per_fOhm_m2": 0.7311, "perfect_crystal's_ballistic_conductance_per_fOhm_m2": 1.49, "percent_of_channels_reflected": 51.1, "program's_estimate_of_the_k_sum's_error_in_the_conductance_percent": 0.7}, "LAK": {"specific_resistance_fOhm_m2": 0.698, "conductance_per_fOhm_m2": 0.7337, "perfect_crystal's_ballistic_conductance_per_fOhm_m2": 1.5, "percent_of_channels_reflected": 51.2, "program's_estimate_of_the_k_sum's_error_in_the_conductance_percent": 0.8}}, "clean_boundary's_specific_resistance_fOhm_m2": {"r²SCAN": 0.466, "PBEsol": 0.472, "LAK": 0.466}, "added_resistance_fOhm_m2": {"r²SCAN": 0.23, "PBEsol": 0.226, "LAK": 0.232}, "added_as_percent_of_the_clean": {"r²SCAN": 49, "PBEsol": 48, "LAK": 50}, "agreement": "All 3 methods with a value have it raise the resistance, by 48% to 50%.", "in_r²SCAN": {"guest's_neighbours_within_1.25_times_its_shortest_bonds_A": {"Ru": [2.29, 2.4, 2.4, 2.4, 2.4, 2.63, 2.7, 2.7], "P": [2.7, 2.7]}, "widening_over_the_clean_boundary_A": -0.13, "grains'_slide_from_the_start_A": 0.32, "largest_change_in_a_distance_under_3.5_A_from_the_start_A": 0.21, "guest's_Bader_charge_e": -0.19}, "notes_on_the_results": {"doubts": ["In r²SCAN and PBEsol and LAK this cell or the clean one lacks the second, refined self-consistent run, so their difference is less sure.", "In the transmission's longer slab r²SCAN leaves a force of 0.16 eV/Å on a relaxed atom."]}}], "the_boundary": {"about": "In r²SCAN, for the clean boundary in the periodic bicrystal. A bond joins atoms within 3.24 Å. An atom is disturbed if its neighbours lie, as a root mean square, over a tenth of the shortest bond from their places in either grain.", "lattice_constants_A": [2.704, 2.704, 4.262], "energy_J_m2": 1.03, "excess_volume_A3_per_A2": 0.12, "repeat's_area_A2": 23.9, "the_boundary's_plane_is": "a mirror", "disturbed_atoms_per_nm2": 25.1, "net_bonds_missing_per_nm2": 12.5, "shortest_distances_A": {"bicrystal": {"Ru–Ru": 2.35}, "bulk": {"Ru–Ru": 2.64}}}, "structure_at_4.18_guests_per_nm2": {"guest's_place_among_the_atoms_between_counted_from_0": 14, "repeat_in_the_plane_A": [[2.7041, 0.0, 0.0], [-1.352, 8.8405, 0.0]], "lower_crystal": {"fills_the_heights_below_A": 2.877, "vectors_A": [[-2.7041, 0.0, 0.0], [-1.3521, -8.8405, 0.0], [0.0, -4.1101, 1.1291]], "atoms_A": [["Ru", -1.353, 9.459, 4.476], ["Ru", -0.001, 7.611, 5.793]]}, "atoms_between_A": [["Ru", -0.001, 4.728, 3.357], ["Ru", 1.351, 6.987, 3.535], ["Ru", -0.001, 0.618, 4.476], ["Ru", 1.351, 2.882, 4.675], ["Ru", 1.351, 5.351, 5.604], ["Ru", -0.001, 7.616, 5.793], ["Ru", 1.351, 1.237, 6.732], ["Ru", -0.001, 3.488, 6.919], ["Ru", -0.001, 5.981, 7.854], ["Ru", 1.352, 8.256, 8.032], ["Ru", 0.0, 1.859, 9.041], ["Ru", 1.351, 4.121, 9.177], ["Ru", 1.352, 6.592, 10.135], ["Ru", 1.352, -0.006, 10.309], ["P", -0.001, 4.82, 11.036], ["Ru", 1.352, 2.498, 11.319], ["Ru", 0.0, 7.019, 12.472], ["Ru", 0.0, 0.455, 12.47], ["Ru", 0.001, 4.316, 13.269], ["Ru", 1.352, 2.17, 13.854], ["Ru", 0.0, 8.499, 14.64], ["Ru", 1.352, 6.225, 14.68], ["Ru", 1.352, 3.843, 15.759], ["Ru", 0.0, 1.536, 15.983], ["Ru", 1.352, 7.895, 16.878], ["Ru", 0.0, 5.66, 17.048], ["Ru", 0.0, 3.19, 17.998], ["Ru", 1.352, 0.908, 18.216], ["Ru", 0.0, 7.289, 19.138], ["Ru", 1.352, 5.035, 19.316], ["Ru", 1.352, 2.562, 20.269], ["Ru", 0.0, 0.297, 20.462], ["Ru", 1.352, 6.667, 21.395], ["Ru", 0.0, 4.409, 21.572]], "upper_crystal": {"fills_the_heights_above_A": 22.055, "vectors_A": [[2.7041, 0.0, 0.0], [1.3521, 8.8405, 0.0], [0.0, 4.1101, 1.1291]], "atoms_A": [["Ru", 2.705, -0.927, 16.88], ["Ru", 1.353, 0.921, 18.197]]}}, "run_times": ["r²SCAN relaxation between two leads, in our DFT code (58 atoms): 13 s on one H200.", "r²SCAN relaxation of a bicrystal and its third vector, in our DFT code, 2 runs (132 atoms): 54 to 159 s each on 32 vCPUs (AMD EPYC).", "r²SCAN relaxation between two leads, in our DFT code, 2 runs (58 to 174 atoms): 193 to 797 s each on 32 vCPUs (AMD EPYC, AMD EPYC 9755).", "r²SCAN transmission in our DFT code (258 atoms): 300 s on one H100.", "PBEsol transmission in our DFT code (258 atoms): 253 s on one H100.", "LAK transmission in our DFT code (258 atoms): 351 s on one H100.", "r²SCAN transmission in our DFT code, 2 runs (86 atoms): 397 to 1,223 s each on 32 vCPUs (AMD EPYC, Intel Xeon).", "PBEsol transmission in our DFT code, 2 runs (86 atoms): 585 to 1,462 s each on 32 vCPUs (Intel Xeon).", "LAK transmission in our DFT code, 2 runs (86 atoms): 1,492 to 2,266 s each on 32 vCPUs (AMD EPYC, AMD EPYC 9755).", "r²SCAN relaxation of a bicrystal and its third vector, in our DFT code, 2 runs (44 atoms): 81 to 169 s each on 16 vCPUs (AMD EPYC 9755, Intel Xeon)."]}